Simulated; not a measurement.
{"formula": "CuFeCrO4", "space_group": "P4_122", "property": "relaxed structure and formation energy", "method": {"name": "r²SCAN+U (U = 3 eV on Cu, 2.5 eV on Fe and 1 eV on Cr)", "program": "dft", "known_error": "On oxides, oxysalts and halides of mono- and divalent Cu in our tests, each left out of the fit of its elements' energies, it missed measured formation enthalpies by 0.02 eV per atom on average. Its competing phases and elements may have used any of our builds. Put on one zero, their energies agreed within 0.13 meV per atom in nine of ten, but about one magnetic run in fifty ended in another state."}, "notes": ["A learned potential took the relaxation's first steps, and DFT finished it. No distortion of lower symmetry was looked for, except any that an order of spins or orbitals brings, so the crystal may be unstable against one.", "The hull is built from a list of measured and predicted phases of these elements, in the same method. Most of those were relaxed by a learned potential and then loosely by DFT, which in a few left the potential's cell as it was.", "The energies of the metals with a U, and of O₂, F₂ and Cl₂, each have a shift that is fitted to measured formation enthalpies.", "A label such as O1 counts that element's sites, in the structure's order.", "The formation energy is relative to Cu's fitted energy, Fe's fitted energy, Cr's fitted energy and O₂'s fitted energy.", "Our list of phases has no other structure of this formula, so none was compared.", "A non-collinear magnetic order, of which none was calculated, may be lower.", "In our tests on ten oxides and oxychlorides of divalent Cu, the gap in r²SCAN with a U missed measured ones by 0.4 eV on average, and was from 1.0 too narrow to 0.4 too wide.", "r²SCAN+U can choose the wrong magnetic order, or give one to a crystal that really has none.", "Where Cu is beyond divalent, the gap and the moments can be false: r²SCAN with a U gave both to LaCuO₃, whose films are paramagnetic metals (Wang et al., arXiv:2504.07369, 2025)."], "caution": "Some of these results are doubtful; see the notes after them.", "structure": {"cell": {"a": 6.083, "c": 7.858}, "sites": [["Cu", "4c", 0.2534, 0.2534, 0.375], ["Fe", "4a", 0, 0.2511, 0], ["Cr", "4b", 0.5, 0.2529, 0], ["O", "8d", 0.0349, 0.2544, 0.7455], ["O", "8d", 0.254, 0.468, 0.0014]], "relaxed_in": "r²SCAN+U (U = 3 eV on Cu, 2.5 eV on Fe and 1 eV on Cr)", "before_relaxation": {"source": "a calculated one from the Open Quantum Materials Database", "space_group": "P4_122", "cell": {"a": 6.015, "c": 7.992}, "sites": [["Cu", "4c", 0.2541, 0.2541, 0.375], ["Fe", "4a", 0, 0.2478, 0], ["Cr", "4b", 0.5, 0.2509, 0], ["O", "8d", 0.0285, 0.2517, 0.7492], ["O", "8d", 0.251, 0.4699, 0]]}}, "values": {"formation_energy_eV_per_atom": -1.639, "energy_above_hull_meV_per_atom": 49, "band_gap_eV": 0.68, "gap_is_direct": true, "least_direct_gap_eV": 0.68, "density_g_per_cm3": 5.38, "volume_Å3_per_atom": 10.38, "magnetic_order": "ferrimagnetic", "kind_of_order_is_decided_in_this_method": false, "net_moment_μB_per_formula_unit": 5.5, "dimensions_of_bonding": 3, "is_polar": false, "nearest_neighbours_Å": {"Cu–O": 1.95, "Cr–O": 1.98, "Fe–O": 2.01}, "neighbours": {"Cu": "4 O (2 at 1.95 and 2 at 1.99 Å) [CuO₄ tetrahedron, angles 103 to 122°]", "Fe": "6 O (2 at 2.01 and 4 at 2.03 Å) [FeO₆ octahedron, angles 81 to 99°]", "Cr": "6 O (2 at 1.98, 2 at 1.99 and 2 at 2.00 Å) [CrO₆ octahedron, angles 83 to 98°]", "O1": "1 Cu at 1.99 Å, 1 Cr at 2.00 Å and 2 Fe at 2.01 and 2.03 Å", "O2": "1 Cu at 1.95 Å, 2 Cr at 1.98 and 1.99 Å and 1 Fe at 2.03 Å"}, "shortest_distances_of_other_pairs_Å": {"Cr–Cr": 2.89, "Fe–Cr": 2.92, "Fe–Fe": 2.92, "Cu–Cr": 3.31, "Cu–Fe": 3.33, "Cu–Cu": 3.59}, "lowest_mixture_of_other_formulas": [{"formula": "Cr2O3", "space_group": "R-3c", "share_of_atoms": 0.357, "formation_energy_eV_per_atom": -2.375, "structure_is_from": "the Materials Project"}, {"formula": "Fe2O3", "space_group": "R-3c", "share_of_atoms": 0.357, "formation_energy_eV_per_atom": -1.703, "structure_is_from": "the Materials Project"}, {"formula": "CuO", "space_group": "C2/c", "share_of_atoms": 0.286, "formation_energy_eV_per_atom": -0.813, "structure_is_from": "the Materials Project"}], "energy_above_that_mixture_meV_per_atom": 49}, "notes_on_the_results": {"notes": ["Through its 4 O, Cu shares corners with 6 Fe and 6 Cr. Through its 6 O, Fe shares edges with 2 Fe and 4 Cr, and corners with 6 Cu. Through its 6 O, Cr shares edges with 4 Fe and 2 Cr, and corners with 6 Cu.", "The magnetic order is undecided, since the lowest states are too close to rank with confidence.", "In its magnetic order, a distortion strains the crystal by up to 0.4% and shifts atoms by up to 0.05 Å, which is averaged out in the structure that is given. Before that averaging, half of Cu has 4 O (1 at 1.94, 2 at 1.98 and 1 at 1.99 Å) and half has 4 O at 1.93 to 2.02 Å; half of Fe has 6 O at 1.99 to 2.04 Å and half has 6 O (2 at 2.01, 2 at 2.02 and 2 at 2.04 Å).", "Occupations of the d shells' natural orbitals, out of 1 for each spin, with U = 1 eV on Cr and 3 eV on Cu and 2.5 eV on Fe: Cu, majority 0.99 × 5 and minority 1.00 × 2, 0.99 × 2, 0.35; Fe, majority 1.00 × 3, 0.99 × 2 and minority 0.28, 0.27, 0.09 × 2, 0.07; Cr, majority 0.98, 0.97, 0.96, 0.32, 0.31 and minority 0.25, 0.24, 0.10, 0.09 × 2.", "The electrons with a U may settle in several states, and this is the lowest that a search found in this cell.", "The band gap is direct, at Γ. Both edges of the gap belong to the majority spin. The valence bands are as high at a point near k = (0.12, 0, 0.14), to within 0.01 eV. Here k is in the reciprocal axes of the conventional cell."]}, "run_times": {"relaxation_and_ground_state": ["The learned potential PET-OMat, first guess at the structure, which DFT may not use (28 atoms): 13 s on 4 vCPUs (AMD EPYC).", "r²SCAN+U single point, 8 runs (28 atoms): from 24 s (64 k-points, light settings) to 70 s (3×3×3 k-mesh, spin-polarised, light settings) on 4 vCPUs (AMD EPYC), summing to 6.7 min.", "r²SCAN+U single point, 92 runs (spin-polarised): from 18 s (28 atoms, 64 k-points, light settings) to 98 s (28 atoms, 120 k-points) on 16 vCPUs, summing to 60 min.", "r²SCAN+U search for the lowest filling of the orbitals, 5 runs (28 atoms, 8 k-points, spin-polarised, light settings): 64 s to 16 min each on 4 vCPUs (AMD EPYC), summing to 35 min.", "r²SCAN+U relaxation, 14 runs (spin-polarised): from 24 s (28 atoms, 64 k-points, 2 steps) to 2.8 min (28 atoms, 64 k-points, 9 steps) on 16 vCPUs, summing to 21 min.", "r²SCAN+U single point with band energies, 3 runs (28 atoms, 120 k-points, spin-polarised): from 53 s (bands at 10 k-points) to 2.3 min (bands at 150 k-points) on 16 vCPUs (AMD EPYC), summing to 4.2 min.", "Together these used 25 vCPU-hours."]}}